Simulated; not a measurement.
{"material": "amorphous Zn₆₅In₁₄Ge₁₃Si₈ oxide", "nominal_atomic_percent": {"Ge": 5.7, "In": 6.14, "O": 56.14, "Si": 3.51, "Zn": 28.51}, "how_its_cells_were_made": "The learned potential PET-MAD-S 1.6 cooled 6 melts of about 99 atoms (starting temperature 2500 to 2800 K) at 55 to 61 K/ps, with its pressure corrected to DFT's, to 45% of their starting temperature, and then to 300 K in a few ps. VASP, in r²SCAN+rVV10 without spin, then relaxed each glass's atoms and volume at 0 K. Springs kept the hot anions from pairing. So fast a quench leaves more disorder than a real glass has, and the composition may really crystallise or unmix.", "cell": "Number 5 of 6. One cell's values scatter about the glass's.", "atoms_in_the_cell": {"Ge": 6, "In": 6, "O": 55, "Si": 3, "Zn": 28}, "structure": {"method": "A learned potential's quench, last relaxed in r²SCAN+rVV10 by our DFT code.", "cubic_cell_side_angstrom": 10.647, "positions_angstrom": {"Ge": [[0.03, 2.66, 0.27], [4.25, 3.37, 7.39], [0.9, 3.13, 5.53], [7.98, 0.81, 6.08], [8.29, 3.99, 5.64], [1.46, 10.59, 2.83]], "In": [[3.13, 5.29, 4.21], [10.54, 6.18, 5.43], [2.49, 8.37, 5.4], [5.39, 8.24, 3.37], [8.16, 6.67, 3.41], [8.24, 6.68, 8.46]], "O": [[6.6, 7.35, 4.73], [5.1, 5.64, 0.33], [4.11, 3.74, 3.06], [3.78, 0.66, 10.38], [1.51, 3.74, 4.01], [7.96, 5.17, 9.86], [6.57, 2.14, 9.94], [3.76, 6.66, 5.78], [8.07, 7.82, 10.38], [7.36, 2.43, 5.81], [4.06, 9.47, 4.45], [10.54, 3.08, 9.19], [9.91, 3.91, 1.18], [6.96, 8.05, 1.99], [7.08, 10.15, 0.15], [1.52, 0.95, 8.55], [0.32, 1.22, 2.73], [8.75, 8.56, 7.71], [5.35, 10.3, 2.51], [4.62, 1.7, 7.5], [1.9, 6.37, 0.85], [4.21, 8.55, 10.62], [5.0, 1.28, 4.7], [1.2, 9.5, 4.16], [9.02, 0.27, 4.78], [9.84, 1.09, 10.63], [7.87, 2.0, 2.33], [1.05, 7.46, 6.72], [0.9, 8.96, 9.62], [5.52, 4.48, 8.0], [8.46, 0.73, 7.79], [10.39, 6.23, 9.18], [5.55, 9.85, 8.39], [9.87, 2.86, 5.93], [3.88, 3.92, 5.8], [4.26, 6.6, 2.84], [9.26, 7.75, 4.94], [2.99, 0.87, 3.02], [1.74, 2.61, 0.7], [6.63, 4.64, 5.18], [0.31, 10.28, 6.77], [7.18, 5.21, 2.19], [3.07, 3.73, 8.68], [1.5, 6.67, 4.11], [6.32, 7.2, 7.65], [9.66, 6.72, 1.93], [1.11, 4.67, 6.54], [6.75, 10.19, 5.99], [1.84, 1.73, 6.02], [9.15, 4.81, 4.24], [1.61, 9.62, 1.4], [2.95, 10.04, 6.78], [8.9, 5.19, 6.91], [3.21, 6.77, 8.75], [9.13, 9.61, 1.67]], "Si": [[1.72, 0.43, 7.02], [4.38, 0.26, 3.66], [7.87, 8.91, 0.92]], "Zn": [[10.14, 1.28, 8.49], [5.3, 0.99, 9.16], [10.17, 9.45, 5.14], [5.7, 6.06, 6.18], [9.7, 5.67, 0.31], [4.84, 8.06, 8.75], [2.4, 2.78, 2.53], [7.51, 8.37, 6.11], [4.89, 10.64, 6.53], [5.42, 3.14, 4.68], [10.47, 4.61, 8.12], [8.5, 3.78, 2.5], [7.77, 1.39, 0.54], [2.47, 6.04, 7.17], [5.3, 4.86, 2.14], [9.1, 0.71, 2.92], [1.45, 7.04, 9.77], [4.16, 5.2, 9.43], [0.04, 8.68, 7.92], [6.94, 6.28, 0.52], [2.6, 9.75, 10.25], [5.11, 10.15, 0.62], [6.84, 3.81, 9.27], [0.85, 6.89, 2.32], [10.57, 9.87, 0.4], [7.46, 9.82, 8.59], [3.69, 6.99, 0.99], [2.66, 2.1, 9.69]]}}, "density": {"method": "The volume that VASP's r²SCAN+rVV10 gave after the learned potential's quench.", "known_error": "It was 4% from the measured density (root mean square) in 45 oxide glasses and dense films.", "g_per_cm3": 5.39}, "thermal_conductivity": {"method": "Calculated by the harmonic theory of Allen and Feldman, in r²SCAN+rVV10 without spin, by our plane-wave PAW DFT code. That relaxed the cell's atoms again at its volume, to 0.003 eV/Å, and found its force constants by perturbation theory, at 500 eV and Γ. They were interpolated to 4×4×4 wavevectors, with the long-ranged forces of the Born charges. A mode's diffusivity sums its couplings to the others by the heat flux, and we gave that sum's delta function a Gaussian's standard deviation of 1 meV, which is four spacings of the lower half of the modes. The modes have Bose–Einstein statistics, and the structure is frozen at every temperature. Anharmonicity, the long free paths of sound waves, any electrons' heat and a film's interfaces are left out.", "known_error": "It usually reads low, and it failed its check on films. For about 55 bulk oxide glasses at room temperature, it gave a median 0.8 of the measured value, and 0.65 to 1.1 for eight in ten. About a quarter of those were measured as diffusivities, which we multiplied by our own heat capacities. For 19 oxide and nitride films the median was 0.8 too, but that range was 0.5 to 1.6, and it predicted the changes between one laboratory's films no better than assuming none. In–Zn and In–Ga–Zn oxides read 0.45 to 0.75, and no oxide of Hf or Zr could be checked. Other temperatures are nearly unchecked, and the cold values can be much lower still, as Si₃N₄'s was at 100 K.", "at_300_k_w_per_m_k": 0.732, "along_x_y_and_z_at_300_k_w_per_m_k": [0.749, 0.709, 0.736], "by_temperature_w_per_m_k": {"100 K": 0.453, "150 K": 0.572, "200 K": 0.647, "250 K": 0.698, "300 K": 0.732, "400 K": 0.773, "500 K": 0.795, "600 K": 0.808}}, "dielectric_response": {"method": "Perturbation theory in r²SCAN+rVV10 by our DFT code, on a shifted 2×2×2 mesh, with the ions' part from the harmonic modes at Γ. One soft mode can dominate that part in a cell.", "known_error": "These weren't themselves checked against measurements. In 356 oxide cells both constants were a median 2% above those of a method in VASP, whose static constant erred by about 25% against measured oxides. That one was 1.6 to 1.8 times too high for five of nine films with much La or Zr, and only 0.4 to 0.6 of the four highest measured constants, those of Nb₂O₅, SrTa₂O₆, LaLuO₃ and a bismuth borate.", "electronic_dielectric_constant": 3.82, "static_dielectric_constant": 11.0, "mean_born_charges_e": {"Ge": 3.35, "In": 3.19, "O": -1.97, "Si": 3.27, "Zn": 2.12}}, "run_times": ["r²SCAN+rVV10 relaxation, perturbation theory with a field and Allen–Feldman sums in our DFT code (98 atoms): 577 s on 16 vCPUs (AMD EPYC)."]}